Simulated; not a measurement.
{"formula": "KSnAsS5", "space_group": "Pbam", "property": "refractive index and optical absorption", "method": {"name": "r²SCAN+rVV10 by independent particles, moved to HSE06's gap, without excitons, local fields, phonons or spin–orbit coupling", "program": "dft", "known_error": "In our tests on 54 crystals with direct gaps over 1.2 eV, it missed the refractive index measured below the gap by 3% on average, while Abbe numbers were about a quarter too high, and absorption near the edge was often only half the measured."}, "notes": ["The onsets share the error of HSE06's gap. In our tests on 150 semiconductors to which it gave 1 to 4 eV, HSE06 missed the measured gap by 0.3 eV on average, and was up to about 1 eV too narrow in ionic ones.", "Coordinates of k are in the reciprocal axes of the conventional cell.", "The remaining notes are on the crystal's structure and ground state.", "The gap in r²SCAN+rVV10 is typically 20 to 30% too narrow, by our tests."], "structure": {"cell": {"a": 8.121, "b": 13.799, "c": 7.44}, "sites": [["K", "4g", 0.1079, 0.339, 0], ["Sn", "4e", 0, 0, 0.233], ["As", "4h", 0.2006, 0.7744, 0.5], ["S", "4g", 0.212, 0.0397, 0], ["S", "4h", 0.1288, 0.4083, 0.5], ["S", "4h", 0.2164, 0.0238, 0.5], ["S", "8i", 0.049, 0.816, 0.263]], "relaxed_in": "r²SCAN+rVV10", "starting_structure": "a measured one from the Crystallography Open Database"}, "values": {"refractive_index_at_long_wavelengths": 2.39, "electronic_permittivity": 5.73, "refractive_index_at_589_nm": 2.58, "refractive_index_at_589_nm_by_polarisation": {"along a": 2.58, "along b": 2.6, "along c": 2.58}, "birefringence_at_long_wavelengths": 0.024, "birefringence_at_589_nm": 0.021, "abbe_number": null, "onset_of_direct_absorption_at_1_per_μm_eV": 2.67, "onset_above_band_gap_eV": 0.06, "onset_of_direct_absorption_at_10_per_μm_eV": 2.97, "direct_absorption_at_589_nm_per_μm": 0, "efficiency_of_an_ideal_solar_cell_0.5_μm_thick_by_direct_absorption_percent": 9.0}, "measured": ["The measured optical gap is 2.11 eV, at an unstated temperature, by diffuse reflectance, on a powder, taken here to be of the form with space group Pbam (Iyer, thesis, 2004).", "A measured optical gap includes the effect of vibrations, which usually narrow it, by as much as 1 eV in the widest gaps. The exciton's binding lowers it too, and only some calculations include that. It can lie above a calculated one where the gap is indirect or forbidden, or where it is read from a Tauc plot, which depends on the kind of transition that is assumed."], "ground_state": {"method": "r²SCAN+rVV10", "program": "dft", "energy_above_hull_meV_per_atom": 1, "magnetic_order": "none"}, "notes_on_the_results": {"notes": ["Every transition is moved up by 0.56 eV, which makes the least direct gap 2.67 eV, as in HSE06. The band gap in HSE06 is 2.61 eV, and without phonons nothing is absorbed between the two.", "The transition across r²SCAN+rVV10's least direct gap, at a point near k = (0.42, 0, 0), is weak: its Kane energy 2|p|²/m is 0.30 eV, as a mean over polarisations (0.67 along a, 0.20 along b and 0.02 along c). Several states lie at each end, and the Kane energy is summed over those at one end. The first transition at that point whose mean Kane energy is 1 eV or more lies 0.25 eV higher.", "The polarisations' onsets lie close together: their spread, from where one reaches 1 per μm to where all do, is 0.07 eV.", "Up to 10 eV, the mean ε₂, smoothed by 0.1 eV, has peaks of 9.1 at 5.3 eV and 7.1 at 7.7 eV.", "The mean index rises by 0.2341 from 656 to 486 nm, for an Abbe number of 6.8, which doesn't count, since the crystal absorbs at or near those wavelengths.", "Sunlight (AM1.5G) offers 4.9 mA/cm² above the band gap of 2.61 eV, of which a film 500 nm thick on a mirror, with no reflection at its front, absorbs 4.2 by direct transitions. With only the radiative loss of a perfect absorber with that gap, a film's efficiency would be 9.0%."]}, "run_times": {"this_property": ["HSE06 single point with band energies (32 atoms, 12 k-points, bands at 7 k-points): 36 s on 32 vCPUs (AMD EPYC).", "r²SCAN+rVV10 single point with independent-particle optics (32 atoms, 24 k-points, 12-point k-mesh for the optics, 286 bands, k·p interpolation between the k-points): 56 s on 16 vCPUs (Intel Xeon).", "r²SCAN+rVV10 single point with independent-particle optics (32 atoms, 24 k-points, 1 k-point for the optics, 56 empty bands): 31 s on 16 vCPUs (AMD EPYC).", "Together these used 42 vCPU-minutes."]}}